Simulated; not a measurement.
{"formula": "Cu2MgSnSe4", "space_group": "Pmn2_1", "property": "spin–orbit splittings at the band edges", "method": {"name": "r²SCAN with spin–orbit coupling", "program": "dft", "known_error": "In our tests on 11 semiconductors with no atom heavier than tellurium, r²SCAN's split-off energies were typically 5% under the measured ones (in Carrier and Wei, arXiv:cond-mat/0403409), while its gaps are usually too narrow, and its spin splittings have had only one test against measurement (Sakano et al., arXiv:1205.3005)."}, "notes": ["The bands, and so the gap, were made self-consistent with spin–orbit coupling, with no atom moved.", "The remaining notes are on the crystal's structure and ground state.", "r²SCAN puts Cu's and Ag's filled d levels too high, so such a compound's gap is typically 0.6 to 1.1 eV too narrow, and can close."], "caution": "Some of these results are doubtful; see the notes after them.", "values": {"r²SCAN_gap_without_the_coupling_eV": 0.29, "r²SCAN_gap_with_the_coupling_eV": 0.27, "valence_top_at": "Γ", "conduction_bottom_at": "Γ", "valence_spin_splitting_meV": 0, "valence_spin_splitting_coefficient_α_eV_Å": 0.15, "conduction_spin_splitting_meV": 0, "conduction_spin_splitting_coefficient_α_eV_Å": 0.2}, "structure": {"cell": {"a": 8.169, "b": 7.024, "c": 6.703}, "sites": [["Cu", "4b", 0.2501, 0.1702, 0], ["Mg", "2a", 0, 0.3342, 0.4959], ["Sn", "2a", 0, 0.6694, 0.9969], ["Se", "2a", 0, 0.3198, 0.8822], ["Se", "2a", 0, 0.6851, 0.3819], ["Se", "4b", 0.2504, 0.1495, 0.3599]], "relaxed_in": "r²SCAN", "starting_structure": "a calculated one from the Open Quantum Materials Database"}, "ground_state": {"method": "r²SCAN", "program": "dft", "energy_above_hull_meV_per_atom": 25, "magnetic_order": "none"}, "notes_on_the_results": {"notes": ["r²SCAN's gap with the coupling, 0.27 eV, is well under HSE06's with spin–orbit coupling, 0.97, which can make the spin splittings many times too large.", "Without the coupling, the valence edge at Γ has three levels within 111 meV. With it, the second pair of levels there lies 74 meV lower than the first, and the third 175 meV lower. The closest fit to one threefold level has a split-off energy of 116 meV. That doesn't count as a value, since without the coupling another level lies only 245 meV beyond them, and may be among those pairs.", "Without the coupling, the conduction edge isn't a threefold level that lies clear of the other bands, so it gets no split-off energy.", "Spins at the valence edge: the band's two branches lie within 1 meV of each other. Near Γ they part by 2αk, with a linear coefficient α of 0.15 eV Å along [1 0 0], 0.06 along [0 1 0], and next to nothing at right angles to both. The spins mix Rashba's pattern with Dresselhaus's. Their component along any one axis makes up at most 89% of their squared length, with each direction of k weighted by its splitting squared. Rashba's pattern makes up 82% of the spins' squared length, with the same weights.", "Spins at the conduction edge: the band's two branches lie within 1 meV of each other. Near Γ they part by 2αk, with a linear coefficient α of 0.20 eV Å along [1 0 0] and next to nothing across it. The spins keep mostly to one axis, along [0 1 0]. Their component along it makes up 95% of their squared length, with each direction of k weighted by its splitting squared. Rashba's pattern makes up 71% of the spins' squared length, with the same weights."]}, "run_times": {"this_property": ["r²SCAN+SOC single point with band energies (16 atoms, 48 k-points, with a search for the band edges over many further k-points): 1.8 min on 16 vCPUs (AMD EPYC)."]}}